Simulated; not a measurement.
{"formula": "C26H24Cl2FeN8O10S2", "space_group": "P-1", "property": "electric field gradients and quadrupole couplings", "method": {"name": "r²SCAN+rVV10", "program": "dft", "known_error": "In our tests on 74 crystals, 83 quadrupole couplings of various elements lay typically 10% from the measured ones, and within 25% four times in five, though small ones can be far off."}, "notes": ["The gradients are for atoms at rest. Vzz is the tensor's principal value of largest size. A coupling is the size of eQVzz/h, for the isotope's tabulated quadrupole moment Q (Stone, IAEA, INDC(NDS)-0833, 2021). A site's number counts its element's sites in the structure's order.", "Our tests had no ²H, and no ¹⁴N in a molecule. Where water or a CH₃, NH₃ or NH₄ group turns, a measured coupling is an average, and can be far smaller."], "caution": "Some of these results are doubtful; see the notes after them.", "values": {"sites": {"Fe": {"Vzz_1e21_V_per_m2": 7.02, "asymmetry": 0.37}, "C1": {"Vzz_1e21_V_per_m2": 3.17, "asymmetry": 0.07}, "C2": {"Vzz_1e21_V_per_m2": 1.96, "asymmetry": 0.76}, "C3": {"Vzz_1e21_V_per_m2": -2.61, "asymmetry": 0.06}, "C4": {"Vzz_1e21_V_per_m2": 3.08, "asymmetry": 0.57}, "C5": {"Vzz_1e21_V_per_m2": 3.1, "asymmetry": 0.2}, "C6": {"Vzz_1e21_V_per_m2": 4.09, "asymmetry": 0.09}, "C7": {"Vzz_1e21_V_per_m2": -1.95, "asymmetry": 0.12}, "C8": {"Vzz_1e21_V_per_m2": -3.19, "asymmetry": 1.0}, "C9": {"Vzz_1e21_V_per_m2": -2.03, "asymmetry": 0.59}, "C10": {"Vzz_1e21_V_per_m2": 4.75, "asymmetry": 0.03}, "C11": {"Vzz_1e21_V_per_m2": 3.36, "asymmetry": 0.11}, "C12": {"Vzz_1e21_V_per_m2": 3.16, "asymmetry": 0.21}, "C13": {"Vzz_1e21_V_per_m2": 4.02, "asymmetry": 0.08}, "O1": {"Vzz_1e21_V_per_m2": -16.2, "asymmetry": 0.72, "isotope": "17O", "quadrupole_coupling_size_MHz": 10.0, "highest_NQR_line_MHz": 2.78}, "O2": {"Vzz_1e21_V_per_m2": 20.0, "asymmetry": 0.08, "isotope": "17O", "quadrupole_coupling_size_MHz": 12.4, "highest_NQR_line_MHz": 3.71}, "O3": {"Vzz_1e21_V_per_m2": 19.4, "asymmetry": 0.03, "isotope": "17O", "quadrupole_coupling_size_MHz": 12.0, "highest_NQR_line_MHz": 3.6}, "O4": {"Vzz_1e21_V_per_m2": 19.3, "asymmetry": 0.03, "isotope": "17O", "quadrupole_coupling_size_MHz": 11.9, "highest_NQR_line_MHz": 3.58}, "O5": {"Vzz_1e21_V_per_m2": 19.5, "asymmetry": 0.04, "isotope": "17O", "quadrupole_coupling_size_MHz": 12.1, "highest_NQR_line_MHz": 3.62}, "N1": {"Vzz_1e21_V_per_m2": -9.19, "asymmetry": 0.48, "isotope": "14N", "quadrupole_coupling_size_MHz": 4.54, "highest_NQR_line_MHz": 3.95}, "N2": {"Vzz_1e21_V_per_m2": 5.84, "asymmetry": 0.98, "isotope": "14N", "quadrupole_coupling_size_MHz": 2.88, "highest_NQR_line_MHz": 2.87}, "N3": {"Vzz_1e21_V_per_m2": -9.36, "asymmetry": 0.26, "isotope": "14N", "quadrupole_coupling_size_MHz": 4.62, "highest_NQR_line_MHz": 3.76}, "N4": {"Vzz_1e21_V_per_m2": -5.42, "asymmetry": 0.06, "isotope": "14N", "quadrupole_coupling_size_MHz": 2.68, "highest_NQR_line_MHz": 2.05}, "H1": {"Vzz_1e21_V_per_m2": 2.88, "asymmetry": 0.05, "isotope": "2H", "quadrupole_coupling_size_MHz": 0.199, "highest_NQR_line_MHz": 0.152}, "H2": {"Vzz_1e21_V_per_m2": 2.82, "asymmetry": 0.05, "isotope": "2H", "quadrupole_coupling_size_MHz": 0.195, "highest_NQR_line_MHz": 0.148}, "H3": {"Vzz_1e21_V_per_m2": 2.8, "asymmetry": 0.07, "isotope": "2H", "quadrupole_coupling_size_MHz": 0.193, "highest_NQR_line_MHz": 0.148}, "H4": {"Vzz_1e21_V_per_m2": 2.68, "asymmetry": 0.08, "isotope": "2H", "quadrupole_coupling_size_MHz": 0.185, "highest_NQR_line_MHz": 0.143}, "H5": {"Vzz_1e21_V_per_m2": 3.05, "asymmetry": 0.18, "isotope": "2H", "quadrupole_coupling_size_MHz": 0.211, "highest_NQR_line_MHz": 0.168}, "H6": {"Vzz_1e21_V_per_m2": 2.74, "asymmetry": 0.03, "isotope": "2H", "quadrupole_coupling_size_MHz": 0.19, "highest_NQR_line_MHz": 0.144}, "H7": {"Vzz_1e21_V_per_m2": 2.76, "asymmetry": 0.09, "isotope": "2H", "quadrupole_coupling_size_MHz": 0.19, "highest_NQR_line_MHz": 0.147}, "H8": {"Vzz_1e21_V_per_m2": 2.72, "asymmetry": 0.11, "isotope": "2H", "quadrupole_coupling_size_MHz": 0.188, "highest_NQR_line_MHz": 0.146}, "H9": {"Vzz_1e21_V_per_m2": 2.74, "asymmetry": 0.1, "isotope": "2H", "quadrupole_coupling_size_MHz": 0.189, "highest_NQR_line_MHz": 0.146}, "H10": {"Vzz_1e21_V_per_m2": 2.89, "asymmetry": 0.06, "isotope": "2H", "quadrupole_coupling_size_MHz": 0.2, "highest_NQR_line_MHz": 0.153}, "H11": {"Vzz_1e21_V_per_m2": 2.8, "asymmetry": 0.07, "isotope": "2H", "quadrupole_coupling_size_MHz": 0.194, "highest_NQR_line_MHz": 0.149}, "H12": {"Vzz_1e21_V_per_m2": 2.84, "asymmetry": 0.04, "isotope": "2H", "quadrupole_coupling_size_MHz": 0.196, "highest_NQR_line_MHz": 0.149}, "S": {"Vzz_1e21_V_per_m2": 15.2, "asymmetry": 0.52, "isotope": "33S", "quadrupole_coupling_size_MHz": 25.5, "highest_NQR_line_MHz": 13.3}, "Cl": {"Vzz_1e21_V_per_m2": 1.25, "asymmetry": 0.24, "Vzz_axis": "towards a neighbouring O", "isotope": "35Cl", "quadrupole_coupling_size_MHz": 2.48, "highest_NQR_line_MHz": 1.25}}}, "structure": {"cell": {"a": 8.706, "b": 9.301, "c": 9.482, "alpha": 88.39, "beta": 89.47, "gamma": 73.29}, "sites": [["Fe", "1a", 0, 0, 0], ["C", "2i", 0.025, 0.7434, 0.5419], ["C", "2i", 0.028, 0.4697, 0.2794], ["C", "2i", 0.0654, 0.5777, 0.1808], ["C", "2i", 0.1169, 0.2358, 0.3821], ["C", "2i", 0.1181, 0.4982, 0.6493], ["C", "2i", 0.1446, 0.608, 0.5582], ["C", "2i", 0.1743, 0.6996, 0.0009], ["C", "2i", 0.2167, 0.9732, 0.745], ["C", "2i", 0.244, 0.7615, 0.8853], ["C", "2i", 0.3037, 0.0742, 0.0672], ["C", "2i", 0.3437, 0.8969, 0.6606], ["C", "2i", 0.3739, 0.6795, 0.8079], ["C", "2i", 0.4257, 0.7485, 0.693], ["O", "2i", 0.1664, 0.0357, 0.1236], ["O", "2i", 0.2817, 0.8173, 0.3131], ["O", "2i", 0.4528, 0.1767, 0.6402], ["O", "2i", 0.482, 0.5931, 0.3717], ["O", "2i", 0.4913, 0.7152, 0.1501], ["N", "2i", 0.0124, 0.28, 0.8316], ["N", "2i", 0.0507, 0.7909, 0.0668], ["N", "2i", 0.1439, 0.3393, 0.2935], ["N", "2i", 0.1663, 0.9087, 0.8576], ["H", "2i", 0.0425, 0.8311, 0.4715], ["H", "2i", 0.207, 0.3905, 0.6653], ["H", "2i", 0.213, 0.1314, 0.3925], ["H", "2i", 0.1555, 0.0907, 0.7254], ["H", "2i", 0.2062, 0.9529, 0.1934], ["H", "2i", 0.257, 0.5883, 0.5015], ["H", "2i", 0.2619, 0.1655, 0.9899], ["H", "2i", 0.3644, 0.1117, 0.1529], ["H", "2i", 0.3853, -0.0226, 0.0174], ["H", "2i", 0.3788, 0.9551, 0.5714], ["H", "2i", 0.4303, 0.5627, 0.8356], ["H", "2i", 0.4742, 0.313, 0.3703], ["S", "2i", 0.2247, 0.5186, 0.0646], ["Cl", "2i", 0.453, 0.7362, 0.2984]], "relaxed_in": "r²SCAN+rVV10", "starting_structure": "a measured one from the Crystallography Open Database"}, "ground_state": {"method": "r²SCAN+rVV10", "program": "dft", "energy_above_hull_meV_per_atom": 490, "magnetic_order": "none"}, "notes_on_the_results": {"notes": ["By Löwdin's projections, Cl's p orbital along the axis of Vzz holds 1.02 electrons, and the two across it 1.00 each on average. These counts move charge from anions to cations, so they compare only between sites with like neighbours, and to about 0.03 electron. In our tests an imbalance of under 0.2 electron followed the gradient poorly.", "Where the asymmetry is near 1, Vzz's sign and axis say little.", "The remaining notes are on the crystal's structure and ground state.", "Its volume ends 6% smaller than in the measured structure from which it began. The calculation leaves out thermal and zero-point expansion.", "An atom of Fe has a shortest bond of 1.95 Å, against 2.09 in the starting structure. So it may have ended in a lower spin state than the real crystal's, and then the structure, moments and gap aren't the real one's.", "In our tests on crystals of molecules, so narrow a gap in r²SCAN+rVV10 was typically 40 to 50% narrower than HSE06's."]}, "run_times": {"this_property": ["r²SCAN+rVV10 single point with electric field gradients (73 atoms, 60 k-points): 59 s on 16 vCPUs (Intel Xeon).", "r²SCAN+rVV10 single point (73 atoms, 60 k-points): 59 s on 16 vCPUs (Intel Xeon).", "Together these used 31 vCPU-minutes."]}}